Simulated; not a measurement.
{"formula": "Co4B2S6O25", "space_group": "P-1", "property": "Bader charges", "method": {"name": "r²SCAN+U (U = 2.3 eV on Co), with Bader's analysis of the density", "program": "our DFT code", "known_error": "In our tests on over 100 crystals, our DFT code's and VASP's mean charges of an element differed by 0.01 e in the median, and by about 0.3 e at most, in perchlorates, where our DFT code's match a calculation with all the electrons."}, "notes": ["Sites are numbered by element in the order of the structure's list, and are given only where an element's atoms differ by 0.05 e or more.", "A Bader charge is not an oxidation state: in a salt it's usually smaller, and in an alloy it also counts how the atoms share the space.", "Our own script averages the atoms' charges, and gives any maximum of the density on a bond between two like atoms of a non-metal or metalloid to those atoms.", "The remaining notes are on the crystal's structure and ground state.", "The crystal's structure is within 0.1 Å of space group P-3.", "In our tests on oxides, the gap in r²SCAN with a U missed measured ones by 0.5 eV on average, and was about as often too wide as too narrow.", "r²SCAN+U can choose the wrong magnetic order, or give one to a crystal that really has none.", "With a U, an order of the d orbitals can distort a crystal far more than it really does."], "structure": {"cell": {"a": 7.583, "b": 7.963, "c": 8.014, "alpha": 60.22, "beta": 89.96, "gamma": 89.93}, "sites": [["Co", "2i", 0.0493, 0.6663, 0.6654], ["Co", "2i", 0.4459, 0.6665, 0.6652], ["B", "2i", 0.1779, 0.9993, 0.9997], ["S", "2i", 0.2514, 0.0421, 0.3087], ["S", "2i", 0.2514, 0.3081, 0.6486], ["S", "2i", 0.2511, 0.6458, 0.0411], ["O", "1a", 0, 0, 0], ["O", "2i", 0.0902, 0.5785, 0.1552], ["O", "2i", 0.0911, 0.1577, 0.2618], ["O", "2i", 0.0908, 0.2601, 0.5814], ["O", "2i", 0.2478, 0.5142, 0.6015], ["O", "2i", 0.248, 0.6001, 0.882], ["O", "2i", 0.2478, 0.8813, 0.5123], ["O", "2i", 0.2591, 0.1927, 0.8658], ["O", "2i", 0.2586, 0.8645, 0.9404], ["O", "2i", 0.2596, 0.9405, 0.1917], ["O", "2i", 0.4114, 0.155, 0.2712], ["O", "2i", 0.4123, 0.2693, 0.575], ["O", "2i", 0.4117, 0.5718, 0.1532]], "relaxed_in": "r²SCAN+U (U = 2.3 eV on Co)", "starting_structure": "a calculated one from the Open Quantum Materials Database"}, "values": {"mean_charges_e": {"Co": 1.54, "B": 2.47, "S": 4.12, "O": -1.43}, "charges_of_unlike_sites_e": {"O1": -1.65, "O2": -1.41, "O3": -1.41, "O4": -1.41, "O5": -1.41, "O6": -1.41, "O7": -1.41, "O8": -1.47, "O9": -1.47, "O10": -1.47, "O11": -1.41, "O12": -1.41, "O13": -1.41}, "mean_basin_volumes_Å3": {"Co": 9.4, "B": 1.1, "S": 3.4, "O": 14.4}}, "ground_state": {"method": "r²SCAN+U", "program": "our DFT code", "energy_above_hull_meV_per_atom": 0, "magnetic_order": "ferrimagnetic"}, "notes_on_the_results": {"notes": ["The remaining notes are on the crystal's structure and ground state.", "The crystal's relaxation began in space group P-3 with 37 atoms in the primitive cell, and didn't keep that symmetry.", "Its opposed Co moments are equal, as in an antiferromagnet, and it counts as ferrimagnetic only because no symmetry relates their sites."]}, "run_times": {"this_property": ["Our DFT code, r²SCAN+U single point with Bader charges (37 atoms, 120 k-points, spin-polarised): 2.2 min on 16 vCPUs (AMD EPYC)."]}}